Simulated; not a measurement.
{"formula": "Rb2ZnSnBr6", "space_group": "R-3", "property": "effective masses", "method": {"name": "r²SCAN+rVV10 without spin–orbit coupling or phonons, as the bare bands' conductivity masses, averaged over each edge's carriers at 300 K", "program": "The DFT code and BoltzTraP2 26.3.1", "known_error": "In our tests against HSE06 with spin–orbit coupling, r²SCAN's mean masses were 8% off for the electrons of 12 semiconductors and 13% off for the holes of nine, which were mostly too light."}, "notes": ["A carrier's mass is the harmonic mean over directions.", "The distance to the next band is the least at one k-point, among the states within 0.1 eV of the edge.", "Spin–orbit coupling on its heavy atoms can change the masses markedly.", "Coordinates of k are in the reciprocal axes of the conventional cell.", "The remaining notes are on the crystal's structure and ground state.", "The gap of a halide in r²SCAN+rVV10 is typically 25 to 35% too narrow, by our tests."], "structure": {"cell": {"a": 7.789, "c": 18.449}, "sites": [["Rb", "6c", 0, 0, 0.248], ["Zn", "3a", 0, 0, 0], ["Sn", "3b", 0, 0, 0.5], ["Br", "18f", 0.0216, 0.4532, 0.747]], "relaxed_in": "r²SCAN+rVV10", "starting_structure": "a calculated one from the Alexandria database"}, "values": {"electron_mass_mₑ": 0.31, "electron_masses_by_direction_mₑ": {"in the ab plane": 0.3, "along c": 0.33}, "electron_density_of_states_mass_mₑ": 0.64, "effective_density_of_conduction_states_at_300_K_per_cm3": 1.3e+19, "conduction_bottom_at": "zone-boundary point k = (0.5, 0, 0.5)", "distance_to_the_next_conduction_band_eV": 2.18, "hole_mass_mₑ": 0.68, "hole_masses_by_direction_mₑ": {"in the ab plane": 0.67, "along c": 0.7}, "hole_density_of_states_mass_mₑ": 2.3, "effective_density_of_valence_states_at_300_K_per_cm3": 8.8e+19, "valence_top_at": "zone-boundary point k = (0, 0.5, 1)", "distance_to_the_next_valence_band_eV": 1.19}, "ground_state": {"method": "r²SCAN+rVV10", "program": "dft", "energy_above_hull_meV_per_atom": 61, "magnetic_order": "none"}, "notes_on_the_results": {"notes": ["The remaining notes are on the crystal's structure and ground state.", "The crystal's relaxation began in space group R3 with 10 atoms in the primitive cell, and ended within 0.03 Å of the higher symmetry of space group R-3."]}, "run_times": {"this_property": ["r²SCAN+rVV10 single point with band energies (10 atoms, 3×3×3 k-mesh, bands at 30 k-points): 23 s on 4 vCPUs (Intel Xeon).", "r²SCAN+rVV10 single point with band energies, 5 runs (10 atoms, 3×3×3 k-mesh): from 10 s (bands at 261 k-points) to 22 s (bands at 320 k-points) on 16 vCPUs (Intel Xeon), summing to 75 s.", "BoltzTraP2, band interpolation and Boltzmann transport (10 atoms, 2 bands, 723 irreducible k-points): 18 s on 4 vCPUs (AMD EPYC).", "Together these used 23 vCPU-minutes."]}}